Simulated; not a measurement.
{"formula": "CaCr4(PO4)4", "space_group": "P1", "property": "magnetic ground state among collinear orders", "method": {"name": "r²SCAN+U (U = 1 eV on Cr)", "program": "dft", "known_error": "On oxides and halides with a U in our tests, it told rightly whether a magnet has a net moment or is an antiferromagnet in 158 of 184, missed measured ordered moments by 0.3 μB on average, and gave an order to 10 of 11 that really have none. Its competing phases and elements may have used any of our builds. Put on one zero, their energies agreed within 0.13 meV per atom in nine of ten, but about one magnetic run in fifty ended in another state."}, "notes": ["The moments are spins alone, and a site's is that within a sphere whose radius is about 0.4 of its atom's shortest bond.", "A label such as Cr1 counts that element's sites, in the structure's order.", "In our tests on oxides, the gap in r²SCAN with a U missed measured ones by 0.5 eV on average, and was about as often too wide as too narrow."], "caution": "Some of these results are doubtful; see the notes after them.", "structure": {"cell": {"a": 5.5, "b": 6.345, "c": 9.272, "alpha": 76.23, "beta": 82.15, "gamma": 78.3}, "sites": [["Ca", "1a", 0.0188, -0.0084, 0.0037], ["Cr", "1a", 0.0778, 0.4803, 0.0365], ["Cr", "1a", 0.2644, 0.5852, 0.4144], ["Cr", "1a", 0.6192, 0.2815, 0.2408], ["Cr", "1a", 0.8066, 0.3785, 0.6111], ["P", "1a", 0.138, 0.1399, 0.3616], ["P", "1a", 0.2491, 0.2858, 0.7293], ["P", "1a", 0.6364, 0.587, 0.9134], ["P", "1a", 0.7413, 0.7222, 0.2857], ["O", "1a", 0.057, 0.1324, 0.7365], ["O", "1a", 0.1161, 0.4977, 0.6257], ["O", "1a", 0.1386, 0.1934, 0.1867], ["O", "1a", 0.2066, 0.8972, 0.4161], ["O", "1a", 0.2405, 0.3041, 0.8936], ["O", "1a", 0.3308, 0.2633, 0.3975], ["O", "1a", 0.3656, 0.6622, 0.9746], ["O", "1a", 0.5152, 0.2178, 0.6689], ["O", "1a", 0.5443, 0.6089, 0.2438], ["O", "1a", 0.6451, 0.5451, 0.7605], ["O", "1a", 0.6953, 0.9692, 0.2167], ["O", "1a", 0.7619, 0.3663, 0.023], ["O", "1a", 0.7439, 0.6643, 0.4541], ["O", "1a", 0.8254, 0.7331, 0.9257], ["O", "1a", 0.8827, 0.2387, 0.4317], ["O", "1a", 0.9986, 0.6379, 0.2032]], "relaxed_in": "r²SCAN+U (U = 1 eV on Cr)", "starting_structure": "a calculated one from the Materials Project"}, "values": {"magnetic_order": "ferrimagnetic", "kind_of_order_is_decided_in_this_method": true, "net_moment_μB_per_formula_unit": 0.0, "site_moments_μB": {"Cr1": 2.42, "Cr2": 3.0, "Cr3": -3.06, "Cr4": -2.44}, "list_of_orders": [{"order": "spins opposed in all of the Cr2–Cr3 pairs at 3.07 Å, none of the Cr2–Cr4 pairs at 3.24 Å, all of the Cr1–Cr4 pairs at 4.62 Å and half of the Cr2–Cr3 pairs at 4.99 Å", "energy_meV_per_magnetic_atom": -8.4}, {"order": "spins opposed in all of the Cr2–Cr3 pairs at 3.07 Å, all of the Cr2–Cr4 pairs at 3.24 Å, none of the Cr1–Cr4 pairs at 4.62 Å and all of the Cr2–Cr3 pairs at 4.99 Å", "energy_meV_per_magnetic_atom": -8.3}, {"order": "the ground state's order (spins opposed in all of the Cr2–Cr3 pairs at 3.07 Å, all of the Cr2–Cr4 pairs at 3.24 Å, all of the Cr1–Cr4 pairs at 4.62 Å and all of the Cr2–Cr3 pairs at 4.99 Å)", "energy_meV_per_magnetic_atom": -8.2}, {"order": "parallel spins", "energy_meV_per_magnetic_atom": 0}]}, "ground_state": {"method": "r²SCAN+U", "program": "dft", "energy_above_hull_meV_per_atom": 96}, "notes_on_the_results": {"notes": ["By their coarse meshes of k-points, the list's energies can be several meV off.", "Spins are opposed in all of the Cr2–Cr3 pairs at 3.03 Å and in all of the Cr2–Cr4 pairs at 3.21 Å.", "No state is clearly lower than this one, of those found from 36 collinear starts. The list's distances and energies, per Cr, are from rougher runs with fewer k-points, on the structure relaxed from parallel spins. With the two compared states relaxed and with the full k-points, this state lies 11.1 meV per Cr below parallel spins. The order that is lowest in the list has no final run to set against this one, so the pattern of the opposed spins is in doubt. The list leaves out further states, from −8.2 up.", "The electrons with a U may settle in several states, and this is the lowest that a search found in this cell."]}}